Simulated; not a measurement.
{"formula": "CaAg2SnSe4", "space_group": "I222", "property": "spin–orbit splittings at the band edges", "method": {"name": "r²SCAN with spin–orbit coupling", "program": "dft", "known_error": "In our tests on 11 semiconductors with no atom heavier than tellurium, r²SCAN's split-off energies were typically 5% under the measured ones (in Carrier and Wei, arXiv:cond-mat/0403409), while its gaps are usually too narrow, and its spin splittings have had only one test against measurement (Sakano et al., arXiv:1205.3005)."}, "notes": ["The bands, and so the gap, were made self-consistent with spin–orbit coupling, with no atom moved.", "Coordinates of k are in the reciprocal axes of the conventional cell.", "The remaining notes are on the crystal's structure and ground state.", "r²SCAN+rVV10 puts Cu's and Ag's filled d levels too high, so such a compound's gap is typically 0.6 to 1.1 eV too narrow, and can close."], "caution": "Some of these results are doubtful; see the notes after them.", "values": {"r²SCAN_gap_without_the_coupling_eV": 0.34, "r²SCAN_gap_with_the_coupling_eV": 0.34, "valence_top_at": "zone-boundary point k = (0, 0, 1)", "conduction_bottom_at": "Γ", "valence_spin_splitting_meV": 0, "valence_spin_splitting_coefficient_α_eV_Å": 0.15, "conduction_spin_splitting_meV": 0, "conduction_spin_splitting_coefficient_α_eV_Å": "under 0.05"}, "structure": {"cell": {"a": 7.154, "b": 7.429, "c": 7.817}, "sites": [["Ag", "4g", 0, 0.3013, 0], ["Ca", "2b", 0.5, 0, 0], ["Sn", "2c", 0, 0, 0.5], ["Se", "8k", 0.2029, 0.2037, 0.683]], "relaxed_in": "r²SCAN+rVV10", "starting_structure": "a calculated one from the Open Quantum Materials Database"}, "ground_state": {"method": "r²SCAN+rVV10", "program": "dft", "energy_above_hull_meV_per_atom": 69, "magnetic_order": "none"}, "notes_on_the_results": {"notes": ["r²SCAN's gap with the coupling, 0.34 eV, is well under HSE06's with spin–orbit coupling, 0.77, which can make the spin splittings many times too large.", "Without the coupling, neither edge is a threefold level that lies clear of the other bands, so no split-off energy is given.", "Spins at the valence edge: the band's two branches lie within 1 meV of each other. Near the zone-boundary point k = (0, 0, 1) they part by 2αk, with a linear coefficient α of 0.15 eV Å along [0 0 1], 0.09 along [1 0 0], and next to nothing at right angles to both. The spins turn the opposite way to k as k goes round the point, in Dresselhaus's pattern. Their component along any one axis makes up at most 73% of their squared length, with each direction of k weighted by its splitting squared. Rashba's pattern makes up 0% of the spins' squared length, with the same weights.", "Spins at the conduction edge: the band's two branches lie within 1 meV of each other. Near Γ they have no splitting that is linear in k, or one with a coefficient under 0.05 eV Å. The fit gives about 0.032, which is too small to be resolved here."]}, "run_times": {"this_property": ["r²SCAN single point, 2 runs (8 atoms): 9 s (45 k-points) and 18 s (192 k-points) on 4 vCPUs (AMD EPYC).", "r²SCAN single point with band energies, 2 runs (8 atoms, 108 k-points): 10 s (bands at 8 k-points) and 38 s (bands at 102 k-points) on 4 vCPUs (AMD EPYC).", "r²SCAN+SOC single point with band energies (8 atoms, 72 k-points, with a search for the band edges over many further k-points): 41 s on 16 vCPUs (AMD EPYC).", "Together these used 16 vCPU-minutes."]}}